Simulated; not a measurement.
{"formula": "GaS", "space_group": "P-6m2", "property": "point defect", "of": {"defect": "O on S's site", "site": ["S", "2i", "2/3", "1/3", 0.1475]}, "method": {"name": "HSE06 supercell at one k-point, with the atoms held where r²SCAN+rVV10 left them after a search in PBEsol, and corrected for its size", "program": "VASP 6.6.1, with our DFT code for the band gap and the permittivities, and pydefect 0.10.1 for the correction"}, "notes": ["Charges from +2 to −2 were calculated, in a supercell of 56 atoms whose images lie 9.5 Å apart. There, at one mean-value k-point, away from Γ, VASP relaxed 17 defect structures with PBEsol, and then, with r²SCAN+rVV10, the best at each charge that the defect held. A relaxation stops, often at its first step in the second functional, once it is predicted to gain under 4 meV more in the first or 8 meV in the second, and that gain is counted. One that runs out of steps may have up to 50 meV left. The size correction (after Kumagai and Oba) uses a static permittivity of 5.4 to 9.5 by axis. Of two sites it is on the one that is lowest at a charge of 0, by 0.00 eV in PBEsol. Its other charges were started only there, and on another site its levels may differ.", "An electron that might trap itself beside it wasn't sought.", "The remaining notes are on the crystal's structure and ground state.", "The gap in r²SCAN+rVV10 is typically 20 to 30% too narrow, by our tests."], "caution": "Some of these results are doubtful; see the notes after them.", "values": {"stable_charges": null, "transition_levels": null}, "structure": {"cell": {"a": 3.58, "c": 15.522}, "sites": [["Ga", "2g", 0, 0, 0.0785], ["Ga", "2h", "1/3", "2/3", 0.4215], ["S", "2g", 0, 0, 0.3525], ["S", "2i", "2/3", "1/3", 0.1475]], "relaxed_in": "r²SCAN+rVV10", "starting_structure": "a calculated one from the Alexandria database"}, "ground_state": {"method": "r²SCAN+rVV10", "program": "our DFT code", "energy_above_hull_meV_per_atom": 0, "magnetic_order": "none"}, "notes_on_the_results": {"notes": ["VASP then ran HSE06 on two of the defect's structures and on the perfect cell, with the atoms held. Those are the states that were stable in r²SCAN or might become so, and the hybrid hasn't tested any other charge. The valence-band top is the perfect cell's highest level, moved by r²SCAN's step from its k-point to the true top, and the gap of 2.4 eV is HSE06's by our DFT code.", "Its levels in HSE06 aren't settled, since not every run finished soundly.", "Counting from the valence-band top, the study from r²SCAN+rVV10's energies, in the same gap, has no level in the gap.", "These further numbers aren't settled. HSE06 has only a state at a charge of 0, and so no level."], "on_the_method": {"known_error": "This sort of defect wasn't checked systematically, but donors' levels deeper than 0.1 eV were 0.3 eV from measured ones on average, and anion vacancies' 0.5 eV."}}, "run_times": {"this_property": ["Our DFT code, r²SCAN single point, 2 runs (8 atoms): 7 s (98 k-points) and 10 s (363 k-points) on 4 vCPUs (AMD EPYC).", "Our DFT code, r²SCAN single point with band energies, 2 runs (8 atoms, 98 k-points): 8 s (bands at 12 k-points) and 11 s (bands at 53 k-points) on 4 vCPUs (AMD EPYC).", "Our DFT code, HSE06 single point with band energies (8 atoms, 98 k-points, bands at 3 k-points): 39 s on 16 vCPUs (AMD EPYC).", "Our DFT code, r²SCAN single point with band energies (8 atoms, 128 k-points, bands at 4 k-points): 9 s on 4 vCPUs (Intel Xeon).", "Our DFT code, r²SCAN DFPT Γ-point phonons, permittivity and Born charges with their ground state (8 atoms, 128 k-points, further k-points of its own for the field's response): 27 s on 16 vCPUs (AMD EPYC).", "pydefect, finite-size charge corrections, 14 runs: 2 to 3 s each on 4 vCPUs, summing to 31 s.", "Its runs, timed or not, include those on the perfect crystal, and the semilocal search for the defect's structures."]}}